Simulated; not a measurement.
{"formula": "Ni2RhTe2", "space_group": "P2_1/m", "property": "band gap", "method": {"name": "HSE06, without phonons or spin–orbit coupling, but for the values that name the coupling", "program": "dft", "known_error": "In our tests HSE06 closed several narrow gaps, of up to 0.3 eV, and an optical one of 0.75 eV. A zero can also be false where the real crystal has a lower symmetry."}, "notes": ["The calculation keeps the crystal's symmetry, so it could miss a gap that needs orbitals or charges to order, or atoms to pair."], "values": {"band_gap_eV": 0.0, "band_gap_with_spin_orbit_eV": 0.0}, "structure": {"cell": {"a": 6.236, "b": 3.827, "c": 7.603, "beta": 85.03}, "sites": [["Ni", "2e", -0.0091, 0.25, 0.1252], ["Ni", "2e", 1.007, 0.25, 0.6319], ["Rh", "2e", 0.6619, 0.25, 0.3988], ["Te", "2e", 0.2574, 0.25, 0.3565], ["Te", "2e", 0.2736, 0.25, 0.8664]], "relaxed_in": "r²SCAN", "starting_structure": "a calculated one from the Open Quantum Materials Database"}, "ground_state": {"method": "r²SCAN", "program": "dft", "energy_above_hull_meV_per_atom": 87, "band_gap_eV": 0.0, "band_gap_with_spin_orbit_eV": 0.0, "magnetic_order": "none"}, "notes_on_the_results": {"notes": ["When HSE06 is made self-consistent with spin–orbit coupling, there is still no gap."]}, "run_times": {"this_property": ["HSE06 single point with band energies (10 atoms, 105 k-points, bands at 11 k-points): 66 s on 16 vCPUs (Intel Xeon).", "HSE06 single point (10 atoms, 105 k-points): 43 s on 16 vCPUs (Intel Xeon).", "r²SCAN+SOC single point with band energies (10 atoms, 144 k-points, with a search for the band edges over many further k-points): 37 s on 16 vCPUs (Intel Xeon).", "HSE06+SOC single point with band energies (10 atoms, 105 k-points, bands at 3 k-points): 2.5 min on 32 vCPUs (AMD EPYC).", "Together these used 2.0 vCPU-hours."]}}